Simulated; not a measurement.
{"formula": "GdFeO3", "space_group": "Pnma", "property": "a calculation that gave no result", "of": "the optical frequencies, with the atoms that move in each", "method": {"name": "lattice dynamics at Γ, starting from the crystal as relaxed in rev-vdW-DF2", "program": "VASP 6.6.1", "in_general": "The harmonic frequencies at the zone centre of the primitive cell are calculated in the ground state's own method and magnetic order, for a metal or an insulator. They leave out the longitudinal shift, anharmonicity and the rest of the zone, so they can't show that a crystal is stable. Against 15 or more crystals' measurements, r²SCAN's and HSE06's highest frequency was typically 2 or 3% off, more if soft. Our DFT code gives the force constants, or VASP the forces on displaced atoms, from which our own scripts take them. The scripts impose the crystal's symmetry and the acoustic sum rule, and find the modes."}, "notes": ["Its times may leave out other runs that it had begun."], "structure": {"cell": {"a": 5.652, "b": 7.629, "c": 5.315}, "sites": [["Gd", "4c", 0.0688, 0.25, 0.4818], ["Fe", "4a", 0, 0, 0], ["O", "4c", 0.4659, 0.25, 0.6043], ["O", "8d", 0.1964, 0.5536, 0.6947]], "relaxed_in": "rev-vdW-DF2", "starting_structure": "a measured one from the Crystallography Open Database"}, "notes_on_the_results": {"notes": ["It was stopped before it finished."]}, "run_times": {"this_calculation": ["VASP, rev-vdW-DF2 forces in one displaced cell for Γ phonons, 4 runs (20 atoms, 180 k-points, spin-polarised): 69 to 81 min each on 16 vCPUs, summing to 4.8 h.", "VASP, rev-vdW-DF2 forces in one displaced cell for Γ phonons, unfinished (20 atoms, 180 k-points, spin-polarised): 4.0 h on 16 vCPUs (Intel Xeon).", "Together these used 142 vCPU-hours."]}}